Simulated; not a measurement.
{"formula": "Ca3BiSb", "space_group": "Pmmn", "property": "relaxed structure and formation energy", "method": {"name": "r²SCAN+rVV10", "program": "our DFT code", "known_error": "On compounds with a large volume per atom in our tests, it missed measured formation enthalpies by 0.06 eV per atom and volumes by 1.7% on average. Its competing phases and elements may have used one too. Put on one zero, their energies agreed within 0.13 meV per atom in nine of ten, but about one magnetic run in fifty ended in another state."}, "notes": ["A learned potential took the relaxation's first steps, and DFT finished it. No distortion of lower symmetry was looked for, except any that an order of spins or orbitals brings, so the crystal may be unstable against one.", "The values with spin–orbit coupling rest on a further run, with no atom moved. All the others leave it out. In our tests on six compounds, our DFT code and VASP differed by 0.01 eV per atom on average in the coupling's effect on the formation energy.", "The hull is built from a list of measured and predicted phases of these elements, in the same method. Most of those were relaxed by a learned potential and then loosely by DFT, which in a few left the potential's cell as it was.", "Without spin–orbit coupling, which lowers free atoms of Tl, Pb, Bi and Po, the cohesive energy is too high.", "A label such as Ca1 counts that element's sites, in the structure's order.", "The formation energy is relative to fcc Ca, rhombohedral Bi and rhombohedral Sb.", "Our list of phases has no other structure of this formula, so none was compared.", "Without spin–orbit coupling, the gap in r²SCAN+rVV10 of a compound of Pb, Bi or Po can be far wider than the real one, as it is in PbTe and Bi₂Te₃.", "With spin–orbit coupling a gap in r²SCAN+rVV10 is usually too narrow, so it needn't be nearer the real one than the gap without."], "values": {"formation_energy_eV_per_atom": -1.114, "energy_above_hull_meV_per_atom": 23, "cohesive_energy_eV_per_atom": 3.51, "band_gap_eV": 0.84, "gap_is_direct": false, "least_direct_gap_eV": 0.9, "density_g_per_cm3": 4.49, "volume_Å3_per_atom": 33.37, "magnetic_order": "none", "formation_energy_with_spin_orbit_eV_per_atom": -1.103, "band_gap_with_spin_orbit_eV": 0.66, "least_direct_gap_with_spin_orbit_eV": 0.73, "dimensions_of_bonding": 3, "is_polar": false, "nearest_neighbours_Å": {"Ca–Bi": 3.09, "Ca–Sb": 3.1}, "neighbours": {"Ca1": "4 Bi (2 at 3.09 and 2 at 3.85 Å), 1 Sb at 3.10 Å and 4 Ca at 3.95 Å", "Ca2": "3 Sb at 3.16 Å, 2 Bi at 3.39 Å and 7 Ca at 3.54 to 4.08 Å", "Bi": "8 Ca (2 at 3.09, 4 at 3.39 and 2 at 3.85 Å)", "Sb": "7 Ca (1 at 3.10 and 6 at 3.16 Å)"}, "lowest_mixture_of_other_formulas": [{"formula": "Ca16Sb11", "space_group": "P-42_1m", "share_of_atoms": 0.491, "formation_energy_eV_per_atom": -1.224, "structure_is_from": "Alexandria"}, {"formula": "Ca3Bi2", "space_group": "Pnma", "share_of_atoms": 0.364, "formation_energy_eV_per_atom": -1.056, "structure_is_from": "our own calculations"}, {"formula": "Ca5Bi3", "space_group": "Pnma", "share_of_atoms": 0.145, "formation_energy_eV_per_atom": -1.048, "structure_is_from": "the Materials Project"}], "energy_above_that_mixture_meV_per_atom": 23}, "structure": {"origin_choice": 2, "cell": {"a": 4.706, "b": 7.545, "c": 9.397}, "sites": [["Ca", "2a", 0.25, 0.25, 0.0648], ["Ca", "4e", 0.25, 0.0154, 0.6735], ["Bi", "2b", 0.25, 0.75, 0.1477], ["Sb", "2a", 0.25, 0.25, 0.3949]], "relaxed_in": "r²SCAN+rVV10", "before_relaxation": {"source": "a calculated one from the Alexandria database", "space_group": "Pmmn", "origin_choice": 2, "cell": {"a": 4.759, "b": 7.611, "c": 9.455}, "sites": [["Ca", "2a", 0.25, 0.25, 0.0649], ["Ca", "4e", 0.25, 0.0138, 0.6739], ["Bi", "2b", 0.25, 0.75, 0.1484], ["Sb", "2a", 0.25, 0.25, 0.3954]]}}, "notes_on_the_results": {"notes": ["The relaxed crystal is itself among the listed phases, one from Alexandria.", "No moments survive from a start with parallel spins.", "The band gap is indirect, from Γ to a point near k = (0.47, 0.25, 0.5). The least direct gap lies at Γ. Here k is in the reciprocal axes of the conventional cell.", "Spin–orbit coupling changes the gap little, and narrows the direct gaps little on average, so the bands are taken not to be inverted by it."]}, "run_times": {"relaxation_and_ground_state": ["The learned potential PET-MAD, first guess at the structure, which DFT may not use (10 atoms): 13 s on 4 vCPUs (AMD EPYC).", "Our DFT code, r²SCAN+rVV10 single point, 3 runs (10 atoms): from 13 s (32 k-points) to 20 s (108 k-points) on 4 vCPUs (AMD EPYC), summing to 52 s.", "Our DFT code, r²SCAN+rVV10 relaxation (10 atoms, 48 k-points, 5 steps): 9 s on 16 vCPUs (AMD EPYC).", "Our DFT code, r²SCAN+rVV10 single point with band energies (10 atoms, 72 k-points, bands at 88 k-points): 17 s on 16 vCPUs (AMD EPYC).", "Our DFT code, r²SCAN+rVV10 single point with band energies, 2 runs (10 atoms, 72 k-points): 14 s (bands at 10 k-points) and 16 s (bands at 11 k-points) on 4 vCPUs (AMD EPYC).", "Our DFT code, r²SCAN+rVV10+SOC single point with band energies, 2 runs (10 atoms, 32 k-points): 14 s (bands at 11 k-points) and 17 s (with a search for the band edges over many further k-points) on 16 vCPUs (AMD EPYC).", "Together these used 22 vCPU-minutes."]}}